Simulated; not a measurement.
{"property": "capture of carriers at a defect's level", "host": "α-quartz SiO₂", "formula": "SiO2", "space_group": "P3_221", "defect": "S on a site of O next to an interstitial F", "symbol": "S_O–F_i", "level": "(0/-1)", "series": ["Capture at the levels of S_O–F_i in α-quartz SiO₂", "Capture at the (0/-1) level of S_O in α-quartz SiO₂, alone and with a neighbouring defect", "Capture at the (0/-1) level of F_i in α-quartz SiO₂, alone and with a neighbouring defect"], "method": "Every value is calculated by DFT, and not measured, in our plane-wave PAW DFT code. Each is under its method's name: the screened hybrid HSE06; DD-r²SCAN, which is r²SCAN with a share of 1/ε∞ = 0.417 of unscreened exact exchange; the middle-range hybrid HISS; or plain r²SCAN, whose gap is too narrow. The cell has 144 sites, on r²SCAN's lattice, with one mean-value k-point and smooth cutoffs centred on 510 eV (HSE06 and HISS) and 570 eV (DD-r²SCAN and r²SCAN). Each charge's start came from a search of many sites, shapes and spins in r²SCAN and HSE06, on an earlier build. HSE06 relaxed those starts. To find two states that a downhill path joins, one charge's structure is then given the other charge and relaxed. Each method relaxed both states at those spins, and followed each along the line through the minima, with closed shells kept unpolarised. Lower electronic states were searched for at both minima's structures, and not at the other points. The points take a looser SCF tolerance than the default, which moved a test's energy by under 0.2 meV. Where the carrier leaves its orbital on the defect, the difference of the two curves is extended as a straight line. Levels have Kumagai and Oba's correction (Phys. Rev. B 89, 195205), and count from that method's own band edges. The ions beyond the cell are added, as a second vibration that a point charge displaces, to the relaxation energies, Huang–Rhys factors, light, barriers and cross-sections. Cross-sections follow Alkauskas, Yan and Van de Walle (Phys. Rev. B 90, 075202), on each method's anharmonic curves. All take HSE06's electron–phonon coupling with the bands within 26 meV of the edge, uncorrected for the cell's charge, and a point charge's Sommerfeld factor at HSE06's harmonic mean mass. That analysis is by our own code. There is no spin–orbit coupling, dispersion term, vibrational entropy or narrowing of the gap by vibrations.", "lab_check": {"result": "This kind missed most of the marks that were set before it was compared with measurements. Only its levels passed. The figures are HSE06's, mostly for Si, Ge and GaN, and no gate oxide or silicon nitride was checked.", "levels": "Passed in HSE06 and DD-r²SCAN, and missed in the other two. 55 of 57 were found, and missed by 0.13 eV on average (10% of the gap), and by up to 0.67. DD-r²SCAN's missed by 0.13, HISS's by 0.18 and r²SCAN's by 0.28. Differences within a host missed by 0.14 eV, which is 90% of their mean size, though those over 0.2 eV had the right sign in 93% of pairs. The only three in oxides (Ga₂O₃ and ZnO) were all about 0.4 eV too shallow (34 to 71% of their depth). HSE06's gaps of GaN and AlN are 8% too narrow, and the other hybrids' 5 to 16% too wide. Oxides' gaps may be further off.", "relaxation_energies": "Missed. 20 were too large by 0.17 eV on average (53% of the measured mean), as an offset and not a factor, and the other hybrids' were larger still. In GaN about 0.07 eV of that comes from how the measured ones are defined. Changes within a host were good to 28%, and those over 0.1 eV had the right sign in 96% of pairs. Ten phonon energies were 37% too low, largely as they leave out the ions beyond the cell.", "light": "Missed. All 16 energies were too low, by 0.45 eV on average (17%; DD-r²SCAN's missed by 12% and HISS's by 11%) and by up to 1.3 in ZnO, though changes over 0.2 eV within a host all had the right sign. Ten widths in GaN were within 11% on average, but their order was unreliable.", "cross_sections": "Missed badly. 30 of 44 got a value. The 16 that release under three times their relaxation energy were off by a median factor of 10, and by up to 10⁵. The other 14 were off by a median factor of about 6,000, and by up to 10¹⁰ or more, nearly all too low, as were all 7 at attractive centres.", "barriers": "Missed. The cross-sections' own had a value for only 11, which missed by 0.02 eV on average, or as much as their size. Of the 16 classical barriers on the curves, 8 were under 0.1 eV, and the rest were 0.12 to 2.3 eV. So a high barrier or a small cross-section here doesn't show that the real capture is slow."}, "known_error": "A random sample, of 69 levels of 25 defects, was repeated in HSE06 in a cell about twice as large, at one k-point. In gaps over 2 eV the levels moved by 0.3% of the gap on average, the relaxation energies by 1.5% of their mean and the barriers by 5% of theirs. In narrower gaps those were 1.3%, 7% and 27%, the last mostly in a few cases. Cross-sections typically moved under twofold, but at worst by over 10⁵ (in Ge). By the later, fuller set of those repeats, about one in nine distances between the minima, and one in seven Huang–Rhys factors, moved by 10% or more. Searching 26 crossings in all coordinates changed their barriers by about 20% of their mean, and lowered 5 by over 0.1 eV. In a small cell, VASP's HSE06 repeated 172 sums of the two relaxation energies to 0.3% of their mean in the wider gaps, and to 0.5% in the narrower. In one more it ended in another electronic state, and was 55% higher. A barrier that rests on an extended curve is rough. Searching 61 defects again, with three times the random moves, found a lower state at 7 of their 183 stable charges (4%).", "definitions": "Q is the mass-weighted distance along the straight line from the higher charge's minimum (x = 0) to the lower's (x = 1). A charge's relaxation energy is its energy at the other's structure above its own minimum. Its phonon energy is from the cell's curvature along Q about that minimum, and its Huang–Rhys factor counts the phonons in its relaxation. A barrier on the curves is the least classical energy at which the two states meet, with the carrier at its band's edge. Tunnelling or a crossing off the line can make a real activation energy far lower, and a repulsive centre's field adds to it. Marcus's is (released − λ)²/4λ, for the mean relaxation energy λ, where the two are within twofold. A capture is inverted if it releases more than the final charge's relaxation energy. Light's energies are vertical ones, between the level and that band's edge. They're given where they lie in the gap and both charges keep the carrier on the defect, and don't show that it glows. A width is at half height, for a Gaussian. It takes one vibration along the line for all those in the cell, and so is narrower than they would give wherever soft and stiff ones both take part. A cross-section is for direct capture by many phonons alone, into one final structure, and is the coefficient over √(3kT/m), with the density-of-states mass. It leaves out capture through excited or hydrogen-like states, other vibrations, Auger capture and light, so a real one can be far larger. The carrier is taken to be in its band, though many oxides trap holes by themselves. A host's atom between the sites, with an empty site beside it, has sometimes just swung aside by about 1 Å, with its bonds whole. A small v is a vacancy.", "notes_with_values_in_HSE06_unless_they_name_another_method": ["Some of these results are doubtful; see the notes after them."], "band_gap_eV": {"HSE06": 7.82, "DD-r²SCAN": 10.58, "HISS": 8.97, "r²SCAN": 6.61}, "level_above_valence_band_eV": {"HSE06": 3.71, "DD-r²SCAN": 5.53, "HISS": 4.49, "r²SCAN": 2.87}, "distance_between_the_minima_u½Å": {"HSE06": 5.47, "DD-r²SCAN": 6.83, "HISS": 6.28, "r²SCAN": 5.47}, "longest_move_of_an_atom_Å": {"HSE06": 0.51, "DD-r²SCAN": 0.6, "HISS": 0.56, "r²SCAN": 0.5}, "part_of_each_relaxation_energy_from_ions_beyond_the_cell_eV": 0.33, "states": [{"charge": 0, "net_spin_μB": 1, "structure_in_HSE06": "One S lies 0.68 Å from a 2-fold site of O, with 2 Si at 2.09 to 2.65 Å and 1 O at 2.65 Å. One F lies between the sites, with 1 Si at 1.59 Å. Those two atoms are 4.22 Å apart.", "relaxation_energy_eV": {"HSE06": 1.24, "DD-r²SCAN": 1.37, "HISS": 1.34, "r²SCAN": 1.17}, "phonon_energy_meV": {"HSE06": 19, "DD-r²SCAN": 18, "HISS": 18, "r²SCAN": 18}, "Huang_Rhys_factor": {"HSE06": 51.0, "DD-r²SCAN": 61.0, "HISS": 59.0, "r²SCAN": 48.0}}, {"charge": -1, "net_spin_μB": 0, "structure_in_HSE06": "One S lies 0.56 Å from a 2-fold site of O, with 2 Si at 2.03 to 2.30 Å. One F lies between the sites, with 1 Si at 1.67 Å. Those two atoms are 3.96 Å apart.", "relaxation_energy_eV": {"HSE06": 1.39, "DD-r²SCAN": 1.45, "HISS": 1.46, "r²SCAN": 1.35}, "phonon_energy_meV": {"HSE06": 21, "DD-r²SCAN": 19, "HISS": 20, "r²SCAN": 21}, "Huang_Rhys_factor": {"HSE06": 53.0, "DD-r²SCAN": 61.0, "HISS": 58.0, "r²SCAN": 52.0}}], "electron_capture": {"reaction": "S_O–F_i(0) + e⁻ → S_O–F_i(-1)", "centre": "neutral", "energy_released_eV": {"HSE06": 4.11, "DD-r²SCAN": 5.05, "HISS": 4.49, "r²SCAN": 3.74}, "barrier_on_the_curves_eV": {"DD-r²SCAN": "over 2.5", "HISS": "over 2.5"}, "Marcus's_barrier_eV": {"HSE06": 1.49, "DD-r²SCAN": 2.36, "HISS": 1.7, "r²SCAN": 1.22}, "emitted_light_eV": {"HSE06": 2.72, "DD-r²SCAN": 3.61, "HISS": 3.03, "r²SCAN": 2.38}, "its_width_at_0_K_eV": {"HSE06": 0.55, "DD-r²SCAN": 0.53, "HISS": 0.54, "r²SCAN": 0.55}, "absorbed_light_that_frees_the_carrier_eV": {"HSE06": 5.35, "DD-r²SCAN": 6.42, "HISS": 5.83, "r²SCAN": 4.91}, "direct_multiphonon_cross_section_at_300_K_cm²": {"HSE06": "under 1e-24", "DD-r²SCAN": "under 1e-24", "HISS": "under 1e-24", "r²SCAN": 1.7e-24}, "in_HSE06": {"coupling_eV_per_u½Å": 0.016, "coupling_taken_at": "S_O–F_i(-1)", "Sommerfeld_factor_at_300_K": 1.0}}, "hole_capture": {"reaction": "S_O–F_i(-1) + h⁺ → S_O–F_i(0)", "centre": "attractive", "energy_released_eV": {"HSE06": 3.71, "DD-r²SCAN": 5.53, "HISS": 4.49, "r²SCAN": 2.87}, "barrier_on_the_curves_eV": {"DD-r²SCAN": "over 2.5", "HISS": "over 2.5"}, "Marcus's_barrier_eV": {"HSE06": 1.1, "DD-r²SCAN": "over 2.5", "HISS": 1.7, "r²SCAN": 0.51}, "emitted_light_eV": {"HSE06": 2.48, "DD-r²SCAN": 4.16, "HISS": 3.14, "r²SCAN": 1.7}, "its_width_at_0_K_eV": {"HSE06": 0.54, "DD-r²SCAN": 0.54, "HISS": 0.55, "r²SCAN": 0.53}, "absorbed_light_that_frees_the_carrier_eV": {"HSE06": 5.1, "DD-r²SCAN": 6.98, "HISS": 5.94, "r²SCAN": 4.22}, "doubts_on_the_cross_section": "In HSE06 the capture releases over three times its relaxation energy, where one vibration gives far too little, and other routes usually take over. An attractive centre often captures much faster through its hydrogen-like states.", "direct_multiphonon_cross_section_at_300_K_cm²": {"HSE06": 1.1e-24, "DD-r²SCAN": "under 1e-24", "HISS": "under 1e-24", "r²SCAN": 5.2e-20}, "in_HSE06": {"coupling_eV_per_u½Å": 0.0026, "coupling_taken_at": "S_O–F_i(0)", "Sommerfeld_factor_at_300_K": 63.0, "coefficient_at_300_K_cm³_per_s": 6.1e-18, "cross_section_cm²": {"150 K": "under 1e-24", "450 K": 4.4e-24}}}, "agreement_between_methods": {"the_level_lies": {"in the gap's lower half": "HSE06, HISS and r²SCAN", "in the gap's upper half": "DD-r²SCAN"}, "the_lower_barrier_on_the_curves_is": {"the hole's": "HSE06 and r²SCAN", "neither, within 0.05 eV or both too high": "DD-r²SCAN and HISS"}, "the_electron's_capture_is": {"inverted": "HSE06, DD-r²SCAN, HISS and r²SCAN"}, "the_hole's_capture_is": {"inverted": "HSE06, DD-r²SCAN, HISS and r²SCAN"}, "range_of_λ_among_the_hybrids_as_percent_of_its_mean": 7}, "atoms_in_HSE06": {"orbital_that_takes_the_carrier": "By Löwdin's projections at x = 0.4 and one k-point, which can make like atoms differ, it has 83% on S1 (mostly p), and 0% on the half of the atoms that is furthest from the defect.", "bonds_and_near_distances_that_change_most_Å_from_0_to_-1": ["Si1–S1 2.655 → 2.301", "Si1–F1 1.588 → 1.667", "Si2–S1 2.088 → 2.026", "Si3–O1 1.608 → 1.568", "O3–Si1 1.612 → 1.646", "O2–Si1 1.610 → 1.644"], "columns": "atom | place at x = 0, in Å from the defect's middle | move to x = 1, in Å | moments at x = 0 and 1, in μB | Bader charges likewise", "nearest_atoms": ["S1 | 1.66 -0.96 -0.88 | -0.05 0.16 0.16 | 0.77 0.00 | -0.71 -1.41", "F1 | -1.66 0.96 0.88 | -0.20 -0.36 -0.30 | 0.00 0.00 | -0.89 -0.89", "Si1 | -0.53 0.23 0.04 | 0.12 -0.16 -0.08 | 0.01 0.00 | 3.34 3.31", "Si2 | 2.77 0.19 -2.23 | -0.11 0.01 0.09 | 0.04 0.00 | 3.23 3.21", "O1 | 0.74 1.00 0.66 | -0.38 0.12 0.28 | 0.06 0.00 | -1.66 -1.69", "O2 | -0.73 -1.30 0.48 | 0.07 -0.16 0.01 | 0.00 0.00 | -1.68 -1.67", "O3 | -0.93 0.54 -1.48 | 0.05 -0.14 -0.09 | 0.00 0.00 | -1.67 -1.67", "Si3 | 1.36 2.20 1.53 | -0.11 0.04 0.04 | 0.01 0.00 | 3.35 3.35"]}, "curves_in_HSE06": {"columns": "x | Q in u½Å | the cell's energy in eV above its own minimum, of S_O–F_i(0) | of S_O–F_i(-1). Brackets mark a point that the curve leaves out, as one charge's electrons are changing their state there or before it, and a dash one that wasn't obtained.", "points": ["-1.14 | -6.25 | 2.613 | 5.583", "-0.87 | -4.78 | 1.420 | 4.016", "-0.61 | -3.35 | 0.634 | 2.812", "-0.37 | -2.00 | 0.203 | 1.949", "0.00 | 0.00 | 0.000 | 1.054", "0.40 | 2.19 | 0.160 | 0.427", "0.60 | 3.28 | 0.335 | 0.208", "0.80 | 4.38 | 0.576 | 0.058", "1.00 | 5.47 | 0.904 | 0.000", "1.32 | 7.23 | 1.696 | 0.188", "1.56 | 8.55 | 2.565 | 0.628", "1.81 | 9.92 | 3.757 | 1.418", "2.07 | 11.34 | (5.260) | 2.613"]}, "host_crystal": {"primitive_cell_Å": ["4.9192 0.0000 0.0000", "-2.4596 4.2602 0.0000", "0.0000 0.0000 5.4160"], "supercell_matrix": [[-2, 1, 0], [-2, -3, 0], [2, 1, 2]], "nearest_image_Å": 13, "means_over_directions_in_r²SCAN": {"optical_permittivity": 2.4, "static_permittivity": 4.5, "mean_longitudinal_optical_phonon_meV": 124}, "masses_of_one_band_and_valley_in_HSE06": {"electron": {"density_of_states": 0.49, "harmonic_mean": 0.49}, "hole": {"density_of_states": 4.2, "harmonic_mean": 3.0}}}, "notes_on_the_results": {"notes_with_values_in_HSE06_unless_they_name_another_method": ["A level that involves a strongly relaxed state can depend on the cell. "]}, "run_times": ["HSE06 relaxation and search for lower electronic states in our DFT code, 3 runs (145 atoms): 21 to 28 s each on one H100.", "HSE06 in our DFT code: both charges' relaxations, the points of both curves, and the searches for lower electronic states (145 atoms): 152 s on one H100.", "HSE06 relaxation of the perfect supercell, and band edges in the primitive cell, in our DFT code (144 atoms): 15 s on one H200.", "HSE06 electron–phonon couplings with the band edges in our DFT code (145 atoms): 110 s on one H100.", "DD-r²SCAN in our DFT code: both charges' relaxations, the points of both curves, and the searches for lower electronic states (145 atoms): 319 s on one H100.", "DD-r²SCAN relaxation of the perfect supercell, and band edges in the primitive cell, in our DFT code (144 atoms): 16 s on one H200.", "HISS in our DFT code: both charges' relaxations, the points of both curves, and the searches for lower electronic states (145 atoms): 253 s on one H100.", "HISS relaxation of the perfect supercell, and band edges in the primitive cell, in our DFT code (144 atoms): 24 s on one H200.", "r²SCAN in our DFT code: both charges' relaxations, the points of both curves, and the searches for lower electronic states (145 atoms): 652 s on 32 vCPUs (AMD EPYC 9755).", "r²SCAN relaxation of the perfect supercell, and band edges in the primitive cell, in our DFT code (144 atoms): 10 s on 32 vCPUs (AMD EPYC)."]}